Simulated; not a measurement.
{"formula": "KIO3", "space_group": "R3m", "property": "Bader charges", "method": {"name": "r²SCAN, with Bader's analysis of the density", "program": "our DFT code", "known_error": "In our tests on over 100 crystals, our DFT code's and VASP's mean charges of an element differed by 0.01 e in the median, and by about 0.3 e at most, in perchlorates, where our DFT code's match a calculation with all the electrons."}, "notes": ["A Bader charge is not an oxidation state: in a salt it's usually smaller, and in an alloy it also counts how the atoms share the space.", "Our own script averages the atoms' charges, and gives any maximum of the density on a bond between two like atoms of a non-metal or metalloid to those atoms.", "The values leave out spin–orbit coupling.", "The remaining notes are on the crystal's structure and ground state.", "The gap in r²SCAN is typically 20 to 30% too narrow, by our tests.", "With spin–orbit coupling a gap in r²SCAN is usually too narrow, so it needn't be nearer the real one than the gap without."], "values": {"mean_charges_e": {"K": 0.89, "I": 2.68, "O": -1.19}, "mean_basin_volumes_Å3": {"K": 20.9, "I": 15.4, "O": 17.7}}, "structure": {"cell": {"a": 6.24, "c": 7.95}, "sites": [["K", "3a", 0, 0, 0], ["I", "3a", 0, 0, 0.5043], ["O", "9b", 0.1484, 0.8516, 0.3963]], "relaxed_in": "r²SCAN", "starting_structure": "a calculated one from the Materials Project"}, "ground_state": {"method": "r²SCAN", "program": "our DFT code", "energy_above_hull_meV_per_atom": 8, "magnetic_order": "none"}, "notes_on_the_results": {"notes": ["The remaining notes are on the crystal's structure and ground state.", "The crystal lies 8 meV per atom above another structure of this formula, one from the Materials Project in space group P1."]}, "run_times": {"this_property": ["Our DFT code, r²SCAN single point with Bader charges (5 atoms, 500 k-points): 9 s on 4 vCPUs (AMD EPYC)."]}}